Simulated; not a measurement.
{"formula": "ScFe2C2", "space_group": "Fddd", "property": "magnetocrystalline anisotropy and orbital moments", "method": {"name": "r²SCAN with spin–orbit coupling, in the projected form, by second variation, summed by tetrahedra, without the spins' canting", "program": "dft", "known_error": "On 20 ferromagnetic metals in our tests, given their measured structures and orders, it had the measured easy direction for 16 and the anisotropy constant within a factor of two for 10, but another order can reverse its sign. r²SCAN has no unique form for spins that can tilt. On 60 random magnets with small cells, in the DFT code but with smearing, older PAW data and coarser k-meshes, the spin–orbit part in its multicollinear form, which we trust less, differed from the projected form's by a median of 21%, and had the other sign for 6."}, "notes": ["The anisotropy is for 0 K, and includes the dipolar energy. We haven't tested the orbital moments against measurements.", "The remaining notes are on the crystal's structure and ground state.", "r²SCAN puts the magnetic metals Cr, Fe and Co too low in energy beside many of their compounds, so one that has been made can seem unstable, most of all where that element is among its competing phases."], "caution": "The crystal's structure or ground state is in some doubt; see the notes after the results.", "structure": {"origin_choice": 2, "cell": {"a": 6.011, "b": 8.016, "c": 8.549}, "sites": [["Sc", "8a", 0.125, 0.125, 0.125], ["Fe", "16g", 0.125, 0.125, 0.4876], ["C", "16f", 0.125, 0.428, 0.125]], "relaxed_in": "r²SCAN", "starting_structure": "a calculated one from the Alexandria database"}, "values": {"anisotropy_constant_MJ_per_m3": 0.15, "anisotropy_energy_meV_per_magnetic_atom": 0.024, "easy_axis": "a", "hard_axis": "b", "direction_is_clear_of_the_k_point_error": true, "spin_magnetisation_T": 0.13, "orbital_moments_μB": {"spins along a": {"Fe": 0.003}, "spins along c": {"Fe": 0.005}}}, "ground_state": {"method": "r²SCAN", "program": "dft", "energy_above_hull_meV_per_atom": 124, "magnetic_order": "ferromagnetic", "kind_of_order_is_decided_in_this_method": false}, "notes_on_the_results": {"notes": ["Spin–orbit coupling is added to the collinear state by second variation. In r²SCAN the spin moments within atomic spheres are Fe 0.26 μB.", "The easiest direction is a. Spins along c cost 0.0243 meV per magnetic atom more, and along b, the hardest, 0.0260. The barrier between the first two is K = 0.151 MJ/m³, to within about 0.018 from the k-points and how they are summed.", "In meV per magnetic atom, the energy along c less that along a is made of +0.0208 from spin–orbit coupling in second variation with smearing, +0.0038 from removing the smearing and −0.0003 from the dipolar fields between the atoms (without a sample's shape). Half the change in each element's spin–orbit energy is Sc +0.0014, Fe +0.0193, C +0.0000. That splits what two elements cause together equally between them, and would add up to the first part if second order were exact.", "Orbital moments are means over a site's atoms, projected on orthogonalised (Löwdin) atomic orbitals, in second variation, and positive where parallel to the atom's spin.", "The anisotropy field 2|K|/M would be 2.96 T and the hardness 3.39, but no field, magnetic hardness or energy product is given as a value where μ₀M is under 0.2 T.", "The dipolar part is summed over the spin density of the run without spin–orbit coupling. It leaves out each atom's field on itself, taking an atom to be all the points that lie nearest to it. With touching spheres as the atoms, it would be −0.0002 meV per magnetic atom, in place of −0.0003.", "In its projected form, r²SCAN sees the spin density only along the direction that is being tested, so a tilt of the spins away from that direction has no exchange field. Symmetry lets the spins cant when they lie along some of these directions. The projected form leaves out the energy of that canting, which can exceed the whole anisotropy, and reverse its sign.", "The finest k-mesh has 3,456 points. The directions' energies are summed on it by tetrahedra, which have no smearing but converge more slowly with the k-mesh. The density, the spin and orbital moments and the elements' shares have a Gaussian smearing of 0.1 eV. The PAW data and the cutoff, of 561 eV, are the defaults of the DFT code.", "The remaining notes are on the crystal's structure and ground state.", "The magnetic order is undecided, since the lowest states are too close to rank with confidence. DFT often gives a metal weak moments that the real one lacks, so this one's may not be real."]}, "run_times": {"this_property": ["r²SCAN single point (10 atoms, 432 k-points, spin-polarised): 60 s on 4 vCPUs (Intel Xeon).", "NumPy and SciPy, dipolar sum over the spin density: 8 s on 4 vCPUs (Intel Xeon).", "r²SCAN single point with force-theorem magnetic anisotropy, continued from the converged state (10 atoms, 432 k-points, 3,456-point k-mesh for the non-self-consistent bands, spin-polarised): 8.5 min on 4 vCPUs (Intel Xeon).", "Together these used 39 vCPU-minutes."]}}